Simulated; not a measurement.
{"formula": "Li2BrCl", "space_group": "P-4m2", "property": "refractive index and optical absorption", "method": {"name": "r²SCAN by independent particles, moved to HSE06's gap, without excitons, local fields, phonons or spin–orbit coupling", "program": "dft", "known_error": "In our tests on 54 crystals with direct gaps over 1.2 eV, it missed the refractive index measured below the gap by 3% on average, while Abbe numbers were about a quarter too high, and absorption near the edge was often only half the measured."}, "notes": ["The onsets rest on HSE06's gap, which is too narrow in such halides, and leave out excitons, which lower a real edge and so take back part of that error. In our tests on five, that gap lay from 1.5 eV under the measured edge of absorption to 0.3 above it.", "The remaining notes are on the crystal's structure and ground state.", "The gap of a halide in r²SCAN is typically 25 to 35% too narrow, by our tests."], "caution": "Some of these results are doubtful; see the notes after them.", "structure": {"cell": {"a": 4.012, "c": 5.626}, "sites": [["Li", "2g", 0, 0.5, 0.269], ["Br", "1a", 0, 0, 0], ["Cl", "1c", 0.5, 0.5, 0.5]], "relaxed_in": "r²SCAN", "starting_structure": "a calculated one from the Open Quantum Materials Database"}, "values": {"refractive_index_at_long_wavelengths": 1.62, "electronic_permittivity": 2.64, "refractive_index_at_589_nm": 1.64, "refractive_index_at_589_nm_by_polarisation": {"across c": 1.64, "along c": 1.65}, "birefringence_at_long_wavelengths": 0.003, "birefringence_at_589_nm": 0.003, "abbe_number": 45, "onset_of_direct_absorption_at_1_per_μm_eV": 6.49, "onset_above_band_gap_eV": 0.04, "onset_of_direct_absorption_at_10_per_μm_eV": 7.24, "direct_absorption_at_589_nm_per_μm": 0, "efficiency_of_an_ideal_solar_cell_0.5_μm_thick_by_direct_absorption_percent": 0.0}, "ground_state": {"method": "r²SCAN", "program": "dft", "energy_above_hull_meV_per_atom": 10, "magnetic_order": "none"}, "notes_on_the_results": {"notes": ["Every transition is moved up by 0.58 eV, which makes the least direct gap 6.44 eV, as in HSE06. That is also its band gap.", "The transition across r²SCAN's least direct gap, at Γ, is allowed: its Kane energy 2|p|²/m is 3.35 eV, as a mean over polarisations (5.0 across c and 0.00 along c). That is summed over the 2 transitions within about 0.03 eV of the lowest.", "Some polarisation reaches 1 per μm at 6.47 eV, and at 6.63 eV all of them do, a spread of 0.17 eV. By axis, it is first reached at 6.47 eV across c and 6.63 eV along c.", "Up to 13 eV, the mean ε₂, smoothed by 0.1 eV, has peaks of 4.4 at 9.2 eV and 7.0 at 11.2 eV.", "Spin–orbit coupling, which is left out, narrows the least direct gap by 0.16 eV, and may move the onsets by as much."]}, "run_times": {"this_property": ["HSE06 single point with band energies (4 atoms, 64 k-points, bands at 1 k-point): 7 s on 16 vCPUs (Intel Xeon).", "r²SCAN single point with independent-particle optics (4 atoms, 245 k-points, 29 bands, k·p interpolation between the k-points): 21 s on 4 vCPUs (Intel Xeon).", "r²SCAN single point with independent-particle optics (4 atoms, 245 k-points, 1 k-point for the optics, 12 empty bands): 7 s on 4 vCPUs (Intel Xeon).", "Together these used 3.7 vCPU-minutes."]}}